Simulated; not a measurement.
{"material": "amorphous SiO₂/largely crystalline HfO₂ with an oxide layer of 75% Eu and 25% U", "family": "dipole layers between amorphous silica and largely crystalline hafnia", "design": {"dopant": "Eu", "codopant": "U", "share": 25}, "added_cations_1e14_per_cm2": {"Eu": 5.44, "U": 1.81}, "method": "Learned potentials made this structure. NEP89 quenched the two films, and PET-MAD relaxed them, and then, with every mass set to 25 u, melted the middle of the stack at 5000 K, held it at 3200 K for 4.5 ps, cooled it to 1400 K in 9 ps and then to 100 K, and relaxed it. r²SCAN in VASP at 420 eV (PAW, Γ point, dipole correction) then relaxed it for up to 12 steps, towards 0.12 eV/Å. Atoms tagged 0 stayed where the potentials put them, and those tagged 2 moved as one body. A threshold shift is the vacuum step of a blank, which is the same stack with a layer of HfO₂, less this stack's. The learned potential is poor for open 4f shells, so it melted Y in place of Eu, and only the DFT relaxation tells the two apart. There Eu is trivalent, with its 4f electrons held in the core, so their levels are left out of the gap. Our DFT code has no PAW file of Eu, Gd or Yb with 4f in the core, so VASP calculated these cells. The undoped ones are our DFT code's.", "check_against_measurements": "This method missed its check: for six elements, differences between mean shifts were 0.32 V off, where 0.25 was allowed and predicting no change gives 0.44. That supports a large change's direction, and not its size. The other quantities are unchecked. No measured shift was compared for Eu. No measured shift was compared for U.", "limits": "There is no silicon channel, gate metal or fixed charge, and the layer was put at the interface by hand. The potentials have no explicit long-range electrostatics. PET-MAD's energies favour large dipoles more than r²SCAN's do, so it probably exaggerates differences between layers. The slab's free faces can set its gap. The melt's height is fixed by an assumed volume for each oxide, which the added thickness mostly repeats.", "note": "This is one small glass. Its step scatters from glass to glass by 0.6 to 1.2 V, depending on the layer, so only the mean of many is a prediction. A state's shares are of its weight inside VASP's PAW spheres, and another division would give other shares.", "zero_of_the_shifts": "The blank only adds HfO₂ to HfO₂, which should shift nothing, yet its vacuum step lies 0.26 ± 0.05 V from that of the stack with no layer, for an unknown cause. So the zero of these shifts is unsure by about that much, and those from the blank were mostly more negative than the measured ones.", "threshold_shift_of_all_cells_V": {"mean": -0.337, "standard_error": 0.071, "cells": 123, "mean_from_the_stack_with_no_layer": -0.099}, "r2SCAN": {"vacuum_step_hafnia_less_silica_eV": -1.961, "slab_gap_eV": 1.033, "highest_filled_state_shares": {"O": 0.96, "Si": 0.01, "Hf": 0.0, "Eu": 0.03, "U": 0.0}, "lowest_empty_state_shares": {"O": 0.02, "Si": 0.0, "Hf": 0.0, "Eu": 0.0, "U": 0.98}, "threshold_shift_V": 1.187, "largest_force_left_eV_per_angstrom": 0.103, "dopants": {"Eu": {"effective_coordination_number": 5.46, "oxygen_bond_angstrom": 2.301, "share_of_its_oxygens_on_Si": 0.45, "share_of_its_oxygens_on_Hf": 0.52}, "U": {"effective_coordination_number": 3.94, "oxygen_bond_angstrom": 1.987, "share_of_its_oxygens_on_Si": 0.11, "share_of_its_oxygens_on_Hf": 0.56}}, "Si_O_Si_bridges": 42, "oxygens_on_one_Si": 12, "O_O_bonds": 0}, "structure_from_the_learned_potentials": {"cell_angstrom": [10.5, 10.5, 30.0], "elements": "O O O O O O Si O O O O Si O Si O O O O O O Si Si O O O Si O O Si Si O O Si O O O Si Si O O O Si O Si O Si O O O O O Si Si Si O O Si Si O Si O Si O Si O O O Si O O O Si O O O Hf O O O Hf Hf Hf O O O Hf Hf O O O O O O O O O O O Hf O O Hf O Hf O Hf O O Hf Hf O O Hf O O Hf Hf Hf O O O O O Hf Hf Hf O O O O O O Hf O O O Hf Hf O O Hf Hf O O O O O O Eu O O Eu Eu O U O O O O Eu O O O O Eu Eu U", "tags": "10001101011011010100010001101011110100110100101110011000110110110010001012112222121121221212222111111221211221212112211222212111121221121112221211111111111111111111111", "positions_angstrom": [[5.954, 3.178, 14.68], [0.661, 9.747, 8.378], [6.392, 0.08, 6.113], [7.056, 6.276, 8.002], [9.232, 0.656, 11.758], [6.583, 4.28, 9.757], [3.548, 4.322, 8.624], [1.573, 10.448, 13.794], [1.014, 5.761, 5.755], [1.6, 9.625, 11.157], [6.865, 7.805, 13.034], [2.032, 4.522, 6.054], [6.095, 6.111, 11.375], [6.683, 9.273, 10.14], [0.21, 8.219, 6.26], [8.74, 2.04, 9.641], [8.786, 9.761, 7.102], [4.048, 5.149, 9.956], [6.623, 9.384, 8.527], [3.448, 2.837, 9.272], [7.683, 5.137, 8.933], [5.591, 7.472, 12.05], [4.848, 4.446, 7.655], [6.923, 8.059, 6.177], [3.56, 4.6, 5.402], [10.456, 6.098, 9.716], [5.231, 3.774, 12.045], [0.083, 6.417, 8.166], [1.499, 10.367, 9.691], [8.781, 2.547, 8.127], [7.978, 8.442, 10.458], [1.864, 3.751, 12.562], [1.152, 9.278, 12.703], [1.954, 7.942, 13.322], [0.452, 0.403, 5.999], [10.013, 3.086, 11.702], [10.4, 6.648, 6.556], [6.131, 1.59, 6.68], [0.791, 4.842, 10.329], [7.682, 10.157, 13.517], [1.228, 3.154, 5.605], [0.553, 4.334, 11.894], [7.602, 1.926, 7.239], [0.953, 1.858, 6.566], [0.195, 7.367, 10.6], [5.069, 4.354, 6.048], [8.815, 5.718, 9.98], [5.368, 8.555, 10.88], [7.13, 2.061, 12.664], [2.431, 1.623, 7.175], [10.278, 2.245, 7.62], [9.856, 1.782, 10.787], [7.666, 0.621, 12.206], [3.51, 1.493, 8.367], [5.62, 2.829, 5.728], [5.017, 1.381, 7.833], [7.443, 8.737, 14.244], [5.684, 2.647, 13.173], [8.871, 6.285, 6.07], [5.418, 4.754, 10.796], [0.746, 1.262, 10.123], [7.275, 6.494, 6.411], [8.725, 7.923, 14.861], [3.206, 7.297, 14.119], [2.263, 4.556, 7.666], [8.531, 4.134, 7.995], [6.751, 0.191, 10.938], [10.399, 9.663, 6.932], [6.222, 5.468, 5.656], [3.064, 0.186, 9.176], [4.352, 7.176, 13.017], [7.186, 9.444, 6.992], [3.382, 0.377, 16.651], [4.027, 10.417, 24.586], [5.684, 6.43, 19.149], [7.675, 5.714, 18.781], [9.263, 2.77, 22.584], [7.523, 7.977, 24.54], [7.529, 10.42, 24.589], [5.774, 4.018, 24.168], [5.809, 2.94, 20.518], [7.526, 1.36, 23.064], [7.364, 4.238, 20.404], [2.408, 2.974, 15.537], [4.025, 2.724, 24.536], [0.498, 0.403, 19.236], [4.029, 6.604, 23.063], [9.276, 0.24, 22.775], [9.063, 9.64, 19.11], [4.024, 5.167, 24.594], [2.275, 4.265, 18.526], [2.269, 2.764, 22.583], [0.53, 5.164, 24.598], [9.271, 8.018, 22.583], [5.778, 0.241, 22.771], [7.591, 7.177, 20.807], [4.053, 5.644, 17.14], [2.079, 9.496, 18.626], [2.288, 2.916, 20.41], [9.56, 7.001, 18.778], [0.537, 1.663, 20.959], [5.779, 9.269, 24.161], [5.772, 2.768, 22.58], [3.802, 5.643, 19.154], [7.524, 5.169, 24.598], [9.306, 3.166, 20.453], [5.851, 1.894, 18.735], [0.52, 2.722, 24.539], [9.273, 4.019, 24.173], [5.636, 8.047, 20.465], [5.778, 5.488, 22.779], [4.077, 1.619, 20.919], [7.526, 6.607, 23.068], [2.199, 6.852, 18.969], [3.913, 6.804, 20.939], [2.28, 9.266, 24.161], [0.53, 6.601, 23.066], [7.61, 0.628, 19.082], [0.556, 9.43, 20.687], [2.285, 8.013, 22.576], [7.519, 2.726, 24.541], [4.033, 7.975, 24.534], [9.278, 5.492, 22.786], [2.224, 8.248, 20.44], [4.026, 1.355, 23.061], [0.528, 5.54, 18.894], [0.507, 6.838, 20.915], [9.374, 1.759, 19.05], [3.935, 9.272, 20.592], [0.535, 7.972, 24.533], [7.518, 1.674, 20.923], [2.278, 5.486, 22.776], [9.277, 9.271, 24.166], [7.417, 7.429, 17.56], [4.119, 4.075, 20.356], [0.528, 10.413, 24.592], [9.442, 8.106, 20.462], [2.408, 4.679, 16.371], [9.319, 4.462, 18.855], [2.274, 0.238, 22.772], [0.525, 1.354, 23.066], [2.276, 4.018, 24.169], [6.343, 9.741, 19.732], [5.779, 8.017, 22.576], [2.495, 5.965, 14.722], [4.744, 8.642, 17.926], [2.193, 1.543, 19.005], [10.204, 8.638, 12.96], [0.238, 6.78, 14.533], [3.562, 8.252, 15.398], [0.276, 0.163, 17.135], [8.775, 9.033, 16.877], [2.496, 2.037, 13.626], [7.663, 0.615, 17.104], [5.448, 7.449, 16.64], [6.938, 4.469, 17.5], [0.646, 4.168, 20.52], [6.588, 9.041, 15.573], [10.285, 5.482, 12.816], [8.956, 7.256, 11.803], [0.625, 8.374, 16.091], [5.914, 6.364, 15.306], [4.488, 1.583, 13.216], [0.63, 5.502, 16.748], [4.084, 0.253, 19.024], [6.614, 2.625, 16.573], [1.948, 9.743, 16.343]]}, "structure_after_r2SCAN": {"cell_angstrom": [10.5, 10.5, 30.0], "elements": "O O O O O O Si O O O O Si O Si O O O O O O Si Si O O O Si O O Si Si O O Si O O O Si Si O O O Si O Si O Si O O O O O Si Si Si O O Si Si O Si O Si O Si O O O Si O O O Si O O O Hf O O O Hf Hf Hf O O O Hf Hf O O O O O O O O O O O Hf O O Hf O Hf O Hf O O Hf Hf O O Hf O O Hf Hf Hf O O O O O Hf Hf Hf O O O O O O Hf O O O Hf Hf O O Hf Hf O O O O O O Eu O O Eu Eu O U O O O O Eu O O O O Eu Eu U", "tags": "10001101011011010100010001101011110100110100101110011000110110110010001012112222121121221212222111111221211221212112211222212111121221121112221211111111111111111111111", "positions_angstrom": [[5.91, 3.409, 14.515], [0.661, 9.747, 8.378], [6.392, 0.08, 6.113], [7.056, 6.276, 8.002], [9.216, 0.677, 11.726], [6.57, 4.307, 9.758], [3.548, 4.322, 8.624], [1.524, 10.453, 13.782], [1.014, 5.761, 5.755], [1.575, 9.639, 11.148], [6.635, 8.029, 12.919], [2.032, 4.522, 6.054], [6.062, 6.156, 11.376], [6.641, 9.31, 10.121], [0.21, 8.219, 6.26], [8.748, 2.088, 9.658], [8.786, 9.761, 7.102], [4.023, 5.2, 9.928], [6.623, 9.384, 8.527], [3.448, 2.837, 9.272], [7.683, 5.137, 8.933], [5.449, 7.542, 11.919], [4.848, 4.446, 7.655], [6.923, 8.059, 6.177], [3.56, 4.6, 5.402], [10.436, 6.132, 9.718], [5.166, 3.78, 11.947], [0.083, 6.417, 8.166], [1.498, 10.369, 9.672], [8.781, 2.547, 8.127], [7.936, 8.492, 10.467], [1.958, 3.865, 12.513], [1.052, 9.296, 12.662], [1.813, 7.962, 13.306], [0.452, 0.403, 5.999], [10.122, 3.054, 11.732], [10.4, 6.648, 6.556], [6.131, 1.59, 6.68], [0.782, 4.875, 10.309], [7.675, 10.275, 13.524], [1.228, 3.154, 5.605], [0.596, 4.362, 11.87], [7.602, 1.926, 7.239], [0.953, 1.858, 6.566], [0.131, 7.39, 10.632], [5.069, 4.354, 6.048], [8.802, 5.72, 9.982], [5.267, 8.576, 10.706], [7.152, 2.152, 12.607], [2.431, 1.623, 7.175], [10.278, 2.245, 7.62], [9.881, 1.795, 10.774], [7.653, 0.683, 12.173], [3.51, 1.493, 8.367], [5.62, 2.829, 5.728], [5.017, 1.381, 7.833], [7.284, 8.841, 14.147], [5.682, 2.71, 13.074], [8.871, 6.285, 6.07], [5.39, 4.806, 10.754], [0.757, 1.27, 10.098], [7.275, 6.494, 6.411], [8.517, 7.93, 14.729], [3.126, 7.333, 14.005], [2.263, 4.556, 7.666], [8.531, 4.134, 7.995], [6.69, 0.211, 10.957], [10.399, 9.663, 6.932], [6.222, 5.468, 5.656], [3.064, 0.186, 9.176], [4.164, 7.225, 12.806], [7.186, 9.444, 6.992], [3.356, 0.498, 16.309], [3.999, 10.814, 24.306], [5.698, 6.556, 19.061], [7.693, 6.078, 18.64], [9.236, 3.168, 22.305], [7.496, 8.374, 24.261], [7.502, 10.817, 24.309], [5.747, 4.415, 23.889], [5.787, 3.321, 20.266], [7.498, 1.757, 22.784], [7.369, 4.567, 20.179], [2.396, 3.088, 15.516], [3.997, 3.121, 24.256], [0.475, 0.751, 18.957], [4.002, 7.001, 22.783], [9.249, 0.637, 22.495], [9.026, 10.01, 18.921], [3.996, 5.564, 24.314], [2.25, 4.566, 18.415], [2.242, 3.161, 22.304], [0.502, 5.561, 24.319], [9.244, 8.415, 22.303], [5.751, 0.638, 22.492], [7.573, 7.573, 20.544], [4.075, 5.771, 16.995], [2.061, 9.803, 18.351], [2.268, 3.246, 20.158], [9.552, 7.342, 18.544], [0.497, 2.014, 20.684], [5.751, 9.666, 23.881], [5.744, 3.165, 22.301], [3.772, 5.971, 18.985], [7.497, 5.566, 24.318], [9.295, 3.489, 20.202], [5.896, 2.318, 18.468], [0.492, 3.119, 24.259], [9.246, 4.416, 23.893], [5.597, 8.388, 20.117], [5.75, 5.886, 22.499], [4.066, 1.986, 20.641], [7.499, 7.004, 22.789], [2.155, 7.163, 18.719], [3.873, 7.198, 20.672], [2.252, 9.663, 23.882], [0.502, 6.998, 22.786], [7.586, 0.98, 18.845], [0.557, 9.783, 20.396], [2.258, 8.41, 22.297], [7.491, 3.123, 24.262], [4.006, 8.372, 24.254], [9.25, 5.889, 22.507], [2.22, 8.604, 20.165], [3.998, 1.752, 22.781], [0.507, 5.866, 18.729], [0.484, 7.205, 20.666], [9.355, 2.105, 18.769], [3.905, 9.642, 20.361], [0.507, 8.369, 24.253], [7.491, 2.025, 20.667], [2.25, 5.883, 22.496], [9.25, 9.668, 23.887], [7.309, 7.821, 17.525], [4.087, 4.425, 20.184], [0.5, 10.81, 24.312], [9.432, 8.476, 20.211], [2.4, 4.803, 16.286], [9.304, 4.799, 18.652], [2.247, 0.635, 22.493], [0.498, 1.751, 22.786], [2.248, 4.415, 23.889], [6.285, 10.115, 19.427], [5.751, 8.414, 22.297], [2.479, 5.993, 14.634], [4.643, 8.61, 17.964], [2.157, 1.869, 18.75], [10.087, 8.731, 12.926], [0.115, 6.77, 14.56], [3.517, 8.308, 15.271], [0.274, 0.421, 16.874], [8.747, 9.348, 16.662], [2.519, 2.088, 13.579], [7.669, 0.907, 16.882], [5.43, 7.542, 16.51], [6.997, 5.032, 17.177], [0.614, 4.508, 20.322], [6.428, 9.204, 15.47], [10.272, 5.451, 12.804], [8.821, 7.226, 11.848], [0.514, 8.536, 16.003], [5.822, 6.579, 15.031], [4.551, 1.586, 13.189], [0.606, 5.652, 16.604], [4.107, 0.583, 18.716], [6.816, 3.053, 16.361], [1.901, 9.856, 16.132]]}, "run_times": ["melt and quench of 2 cells with the learned potential PET-MAD, 64 runs (167 atoms): 3,577 to 6,317 s each on 4 vCPUs (AMD EPYC, Intel Xeon).", "r²SCAN relaxation in VASP, 128 runs (167 atoms): 1,064 to 16,756 s each on 16 vCPUs (AMD EPYC, Intel Xeon).", "HSE06 single point in VASP, 4 runs (167 atoms): 1,799 to 2,546 s each on 16 vCPUs (AMD EPYC)."]}